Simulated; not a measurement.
{"formula": "C20H31N8O11V3Zn2", "space_group": "P1", "property": "spin–orbit splittings at the band edges", "method": {"name": "r²SCAN with spin–orbit coupling", "program": "dft", "known_error": "In our tests on 11 semiconductors with no atom heavier than tellurium, r²SCAN's split-off energies were typically 5% under the measured ones (in Carrier and Wei, arXiv:cond-mat/0403409), while its gaps are usually too narrow, and its spin splittings have had only one test against measurement (Sakano et al., arXiv:1205.3005)."}, "notes": ["The bands, and so the gap, were made self-consistent with spin–orbit coupling, with no atom moved.", "Coordinates of k are in the reciprocal axes of the conventional cell.", "The remaining notes are on the crystal's structure and ground state.", "The gap in r²SCAN+rVV10 is typically 20 to 30% too narrow, by our tests."], "caution": "The crystal's structure or ground state is in some doubt; see the notes after the results.", "values": {"r²SCAN_gap_without_the_coupling_eV": 2.6, "r²SCAN_gap_with_the_coupling_eV": 2.6, "valence_top_at": "zone-boundary point k = (0, 0.5, 0)", "conduction_bottom_at": "zone-boundary point k = (0.5, 0.5, 0.5)", "valence_spin_splitting_meV": 0, "valence_spin_splitting_coefficient_α_eV_Å": "under 0.05", "conduction_spin_splitting_meV": 0, "conduction_spin_splitting_coefficient_α_eV_Å": "under 0.05"}, "structure": {"cell": {"a": 8.271, "b": 9.644, "c": 9.69, "alpha": 67.17, "beta": 83.82, "gamma": 83.66}, "sites": [["Zn", "1a", 0.0072, 0.0034, -0.0042], ["Zn", "1a", 0.2169, 0.2084, 0.6722], ["V", "1a", 0.1379, 0.9358, 0.5697], ["V", "1a", 0.4255, 0.1043, 0.3488], ["V", "1a", 0.847, 0.1006, 0.3066], ["C", "1a", 0.0145, 0.4091, 0.4161], ["C", "1a", 0.0389, 0.5091, 0.5777], ["C", "1a", 0.1986, 0.6959, 0.0519], ["C", "1a", 0.2305, 0.8005, 0.2083], ["C", "1a", 0.2863, 0.5927, 0.1642], ["C", "1a", 0.3928, 0.5967, 0.3985], ["C", "1a", 0.455, 0.3088, 0.8088], ["C", "1a", 0.5444, 0.9228, 0.9279], ["C", "1a", 0.5514, 0.6402, 0.8043], ["C", "1a", 0.5871, 0.2397, 0.6374], ["C", "1a", 0.5693, 0.636, 0.3711], ["C", "1a", 0.5773, 0.8078, 0.7316], ["C", "1a", 0.6507, 0.9695, 0.9965], ["C", "1a", 0.6824, 0.373, 0.9178], ["C", "1a", 0.6656, 0.5755, 0.261], ["C", "1a", 0.6996, 0.2797, 0.7058], ["C", "1a", 0.7081, 0.5409, 0.8509], ["C", "1a", 0.7952, 0.8794, 0.8455], ["C", "1a", 0.8428, 0.6124, 0.2327], ["C", "1a", 0.9482, 0.6116, 0.4681], ["O", "1a", 0.0874, 0.1892, 0.8651], ["O", "1a", 0.1372, 0.3624, 0.0274], ["O", "1a", 0.0935, 0.7636, 0.6612], ["O", "1a", 0.1748, 0.0057, 0.6972], ["O", "1a", 0.3159, 0.9366, 0.4468], ["O", "1a", 0.3532, 0.2261, 0.4239], ["O", "1a", 0.3887, 0.1729, 0.1709], ["O", "1a", 0.641, 0.0595, 0.3718], ["O", "1a", 0.8574, 0.2817, 0.2157], ["O", "1a", 0.9173, 0.0127, 0.1919], ["O", "1a", 0.9699, 0.0422, 0.4632], ["N", "1a", 0.0801, 0.3838, 0.5432], ["N", "1a", 0.164, 0.8251, 0.0814], ["N", "1a", 0.3053, 0.6612, 0.2617], ["N", "1a", 0.4342, 0.2584, 0.7029], ["N", "1a", 0.6136, 0.3229, 0.8139], ["N", "1a", 0.638, 0.8665, 0.8327], ["N", "1a", 0.8073, 0.9423, 0.9435], ["N", "1a", 0.9329, 0.5459, 0.3674], ["H", "1a", 0.0229, 0.3334, 0.3576], ["H", "1a", 0.0354, 0.3426, 0.0907], ["H", "1a", 0.0788, 0.5188, 0.6755], ["H", "1a", 0.1066, 0.2533, 0.918], ["H", "1a", 0.1581, 0.6854, 0.9544], ["H", "1a", 0.2207, 0.2938, 0.0907], ["H", "1a", 0.2263, 0.8787, 0.2639], ["H", "1a", 0.3316, 0.4773, 0.1868], ["H", "1a", 0.3272, 0.6389, 0.4799], ["H", "1a", 0.3601, 0.3335, 0.8831], ["H", "1a", 0.3858, 0.4749, 0.4402], ["H", "1a", 0.4131, 0.928, 0.9345], ["H", "1a", 0.4622, 0.6196, 0.9008], ["H", "1a", 0.463, 0.8731, 0.6941], ["H", "1a", 0.4953, 0.6124, 0.7218], ["H", "1a", 0.5746, 0.7586, 0.3317], ["H", "1a", 0.6045, 0.1982, 0.5481], ["H", "1a", 0.599, 0.3442, 0.0185], ["H", "1a", 0.612, 0.6255, 0.1522], ["H", "1a", 0.625, 1.0224, 0.077], ["H", "1a", 0.6227, 0.5863, 0.4801], ["H", "1a", 0.6595, 0.4532, 0.3001], ["H", "1a", 0.6647, 0.8318, 0.6339], ["H", "1a", 0.7623, 0.5655, 0.9363], ["H", "1a", 0.7981, 0.3069, 0.9482], ["H", "1a", 0.7979, 0.5648, 0.7547], ["H", "1a", 0.8308, 0.2771, 0.6922], ["H", "1a", 0.8516, 0.7339, 0.1917], ["H", "1a", 0.8951, 0.8407, 0.7847], ["H", "1a", 0.9054, 0.5712, 0.1497], ["H", "1a", 0.8978, 0.7247, 0.4499]], "relaxed_in": "r²SCAN+rVV10", "starting_structure": "a measured one from the Crystallography Open Database"}, "ground_state": {"method": "r²SCAN+rVV10", "program": "dft", "energy_above_hull_meV_per_atom": 135, "magnetic_order": "none"}, "notes_on_the_results": {"notes": ["Without the coupling, neither edge is a threefold level that lies clear of the other bands, so no split-off energy is given.", "Spins at the valence edge: the band's two branches lie within 1 meV of each other. Near the zone-boundary point k = (0, 0.5, 0) they have no splitting that is linear in k, or one with a coefficient under 0.05 eV Å.", "Spins at the conduction edge: the band's two branches lie within 1 meV of each other. Near the zone-boundary point k = (0.5, 0.5, 0.5) they have no splitting that is linear in k, or one with a coefficient under 0.05 eV Å. The fit gives about 0.046, which is too small to be resolved here.", "The remaining notes are on the crystal's structure and ground state.", "Its volume ends 6% smaller than in the measured structure from which it began."]}, "run_times": {"this_property": ["r²SCAN single point, 2 runs (75 atoms): 18 s (3×3×3 k-mesh) and 39 s (64 k-points) on 16 vCPUs (AMD EPYC).", "r²SCAN single point with band energies, 3 runs (75 atoms, 3×3×3 k-mesh): from 24 s (bands at 15 k-points) to 51 s (bands at 44 k-points) on 16 vCPUs (AMD EPYC), summing to 2.0 min.", "r²SCAN+SOC single point with band energies (75 atoms, 3×3×3 k-mesh, with a search for the band edges over many further k-points): 3.8 min on 16 vCPUs (AMD EPYC).", "Together these used 1.8 vCPU-hours."]}}